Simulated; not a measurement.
{"formula": "Ba3Dy4O9", "space_group": "R32", "property": "band gap under pressure", "method": {"name": "r²SCAN, from cells of slightly less and more volume with the shape and atoms relaxed, at 0 K", "program": "our DFT code", "known_error": "In our tests of r²SCAN on nine mostly stiff crystals without moments, the gap's dE/d ln V was on average 1.0 eV from the measured one and its dE/dP 7 meV per GPa, though a soft crystal's error per GPa can be many times that; none of those tests used our PAW files with 4f in the core."}, "notes": ["With 4f held in the core, the band edges are those of the other electrons, and the real crystal may have a 4f level between them.", "The remaining notes are on the crystal's structure and ground state.", "A measured crystal that otherwise matches it is reported with a distortion to a lower symmetry, which the calculated one lacks.", "Dy is calculated as trivalent, with its 4f electrons held in the core, so their moment and levels are left out. Its PAW file is pslibrary's, regenerated with an added f projector that was set by agreement with VASP.", "The gap in r²SCAN is usually too narrow, but the 4f levels that are left out, above all Pr's and Tb's, can really lie inside a wide gap, and make the real one narrower still."], "values": {"gap_slope_with_pressure_meV_per_GPa": 24.7, "gap_slope_with_log_volume_eV": -2.79, "least_direct_gap_slope_with_log_volume_eV": -2.79, "hydrostatic_bulk_modulus_GPa": 113}, "structure": {"cell": {"a": 6.094, "c": 25.412}, "sites": [["Ba", "3a", 0, 0, 0], ["Ba", "6c", 0, 0, 0.4171], ["Dy", "6c", 0, 0, 0.1565], ["Dy", "6c", 0, 0, 0.2819], ["O", "9d", 0.5647, 0, 0], ["O", "18f", 0.0138, 0.4445, 0.4439]], "relaxed_in": "r²SCAN", "starting_structure": "a measured one from the Crystallography Open Database"}, "ground_state": {"method": "r²SCAN", "program": "our DFT code", "energy_above_hull_meV_per_atom": 21, "band_gap_eV": 3.8, "magnetic_order_without_4f_moments": "none"}, "notes_on_the_results": {"notes": ["With 2% less and more volume (steps of 0.02 in ln V), and the shape and atoms relaxed, the pressure changes by +2.37 and −2.16 GPa, which is a bulk modulus of 113 GPa. Each 1% of volume changes a by 0.32% and c by 0.35%.", "The r²SCAN gap changes by +54 meV when squeezed and by −58 meV when stretched, so dE/d ln V is −2.79 eV and dE/dP is 24.7 meV per GPa.", "The gap stays direct, so the least direct gap has nearly the same slope.", "The remaining notes are on the crystal's structure and ground state.", "The crystal's relaxation began in space group R3 with 16 atoms in the primitive cell, and ended within 0.03 Å of the higher symmetry of space group R32."]}, "run_times": {"this_property": ["Our DFT code, r²SCAN relaxation in a fixed cell, 5 runs (16 atoms, 196 k-points): from 16 s (1 step) to 44 s (5 steps) on 16 vCPUs (AMD EPYC), summing to 2.4 min.", "Our DFT code, r²SCAN single point with band energies, 3 runs (16 atoms, bands at 35 k-points): from 31 s (32 k-points) to 34 s (49 k-points) on 4 vCPUs (AMD EPYC), summing to 97 s.", "Together these used 45 vCPU-minutes."]}}